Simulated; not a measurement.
{"formula": "ZrPd12Au6", "space_group": "R-3", "property": "Mössbauer parameters", "of": {"nucleus": "197Au"}, "method": {"name": "r²SCAN", "program": "dft", "known_error": "Those of linear gold(I) were 11 to 38% too small, and those of square-planar gold(III) up to 1.9 mm/s off, most of all where the measured one is near zero."}, "notes": ["Spin–orbit coupling is left out, which can move the gradients at and beside Au. In our tests it moved some heavy elements' by next to nothing, and Bi's in Bi₂Se₃ by over half.", "Where the asymmetry is near 1, the signs and Vzz's axis say little."], "structure": {"cell": {"a": 12.289, "c": 6.952}, "sites": [["Zr", "3a", 0, 0, 0], ["Pd", "18f", 0.0171, 0.1383, 0.6692], ["Pd", "18f", 0.0721, 0.5623, 0.6672], ["Au", "18f", 0.0339, 0.2788, 0.3303]], "relaxed_in": "r²SCAN", "starting_structure": "a guess, made by putting other elements into another crystal's structure, and relaxing or resizing it with learned potentials"}, "values": {"sites": {"Au": {"isomer_shift_mm_per_s": null, "quadrupole_splitting_mm_per_s": 0.19, "Vzz_1e21_V_per_m2": 1.53, "asymmetry": 0.98}}}, "ground_state": {"method": "r²SCAN", "program": "dft", "energy_above_hull_meV_per_atom": 0, "magnetic_order": "none"}, "notes_on_the_results": {"notes": ["The parameters are for atoms at rest. Velocities are for the γ ray of 77.3 keV. The splitting has the sign of eQVzz, for the ground level's tabulated quadrupole moment Q of +547 mb (Stone, IAEA, INDC(NDS)-0833, 2021).", "At Au the isomer shift comes out as +0.64 mm/s.", "At Au, a coarser mesh of k-points changes the quadrupole splitting by 0.01 mm/s.", "At Au the asymmetry is so near 1 that the quadrupole splitting and Vzz have no sign.", "By Löwdin's projections in the DFT code, Au's d orbitals hold 9.72 electrons, and dxy + dx²−y² − (dxz + dyz)/2 − dz² is −0.01, with z along the axis of Vzz. These counts move charge from anions to cations, so they compare only between sites with like neighbours, and to about 0.03 electron. A positive imbalance makes Vzz more positive, but uneven p orbitals, which aren't counted, often outweigh it.", "The isomer shift is against a source in Pt, from the density at the nucleus by a straight line that is fitted to the measured shifts of 12 sites. It misses those by nearly a fifth of their range, so the shift isn't given as a value."]}, "run_times": {"this_property": ["r²SCAN single point with electric field gradients (19 atoms, 9×9×9 k-mesh): 37 s on 16 vCPUs (Intel Xeon).", "r²SCAN single point with electric field gradients on a coarser k-mesh as a check (19 atoms, 7×7×7 k-mesh): 2.7 min on 4 vCPUs (Intel Xeon).", "r²SCAN single point (19 atoms, 7×7×7 k-mesh): 47 s on 16 vCPUs (Intel Xeon).", "Together these used 33 vCPU-minutes."]}}